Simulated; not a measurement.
{"formula": "SrBiO(BO3)", "space_group": "C2/m", "property": "orbital make-up of the electronic states", "method": {"name": "r²SCAN, with Löwdin's projections of the states", "program": "our DFT code", "known_error": "In our tests on 61 crystals, our DFT code and VASP agreed within 0.05 eV on a centre and 1 point on a share nine times in ten, but another choice of orbitals often changes a share by 10 to 60% of itself, and typically moves a centre by 0.1 eV, or by 0.3 for an early metal's d and 0.7 for a metal's p."}, "notes": ["Our DFT code projects the states on free atoms' orbitals, made orthogonal by Löwdin's method, and our own script averages over energy, so counts and shares are approximate.", "A shell's centre is the mean energy of the middle 80% of its filled states, over all its element's atoms, and its marks are the means around their 10% and 90% points. Its count includes its share of the bonds, so a formally empty shell has one too.", "What a shell has below the lowest energy that is counted, as in the 2s bands of N, O and F, is left out, so its count can be short.", "Energies are from the valence-band top, and states are counted down to −12 eV, or −17 for Bi 6s. A shell may have gaps between its marks, so its centre is a mean and needn't be a level. Weight in a distant band can pull a mark far out, and the centre too.", "The shares of the highest filled and the lowest empty state are means over any states that are degenerate with them. Those within 0.3 eV can differ, since a flatter band nearby can outweigh that state.", "The rest of the states lies in shells that aren't named, such as most elements' outer s, or in no orbital, as between the atoms. Most metals' empty p shells aren't projected on, so their neighbours' counts and shares take in part of that weight.", "The empty d shell of Sr is projected on for the shares, and not for the counts.", "The d shell of Sr is wide enough to take in part of the neighbours' states, so its weight in the filled states can be too high.", "These states are calculated without spin–orbit coupling, which would split Bi 6p.", "The remaining notes are on the crystal's structure and ground state.", "With spin–orbit coupling a gap in r²SCAN is usually too narrow, so it needn't be nearer the real one than the gap without."], "structure": {"cell": {"a": 12.425, "b": 5.104, "c": 6.353, "beta": 102.28}, "sites": [["Sr", "4i", 0.1778, 0, 0.213], ["Bi", "4i", 0.4547, 0, 0.2378], ["B", "4i", 0.1146, 0, 0.6701], ["O", "4i", 0.0452, 0, 0.8139], ["O", "4i", 0.3381, 0, 0.9602], ["O", "8j", 0.1454, 0.234, 0.5947]], "relaxed_in": "r²SCAN", "starting_structure": "a calculated one from the Open Quantum Materials Database"}, "values": {"filled_shells": {"Bi 6s": {"electrons_per_atom": 1.7, "centre_eV": -8.11, "lower_mark_eV": -10.7, "upper_mark_eV": -1.1}, "Bi 6p": {"electrons_per_atom": 1.5, "centre_eV": -3.03, "lower_mark_eV": -5.8, "upper_mark_eV": -0.8}, "B 2p": {"electrons_per_atom": 1.0, "centre_eV": -4.47, "lower_mark_eV": -5.5, "upper_mark_eV": -3.3}, "O 2p": {"electrons_per_atom": 5.0, "centre_eV": -2.44, "lower_mark_eV": -5.4, "upper_mark_eV": -0.6}}, "shares_within_0.3_eV_of_the_valence_band_top_percent": {"O 2p": 79, "Bi 6s": 11, "Bi 6p": 7, "Sr 4d": 1, "the rest": 2}, "shares_within_0.3_eV_of_the_conduction_band_bottom_percent": {"Bi 6p": 52, "O 2p": 27, "Sr 4d": 6, "B 2p": 2, "the rest": 12}, "shares_of_the_highest_filled_state_percent": {"O 2p": 80, "Bi 6s": 10, "Bi 6p": 6, "Sr 4d": 1, "the rest": 2}, "shares_of_the_lowest_empty_state_percent": {"Bi 6p": 51, "O 2p": 27, "Sr 4d": 8, "B 2p": 3, "the rest": 12}}, "ground_state": {"method": "r²SCAN", "program": "our DFT code", "energy_above_hull_meV_per_atom": 51, "magnetic_order": "none"}, "notes_on_the_results": {"notes": ["The remaining notes are on the crystal's structure and ground state.", "The crystal lies 51 meV per atom above another structure of this formula, one built by analogy with a form of PbBiBO₄, in space group P2_1/c.", "Without spin–orbit coupling, a wide gap in r²SCAN of an oxide of Bi is typically within about 10% of the measured edge of absorption."]}, "run_times": {"this_property": ["Our DFT code, r²SCAN single point with density of states, 2 runs (14 atoms, 144 k-points, 1,296-point k-mesh for the density of states): 33 to 36 s each on 16 vCPUs (AMD EPYC).", "Of these, the runs added for the analysis of the shells (methods run: r²SCAN) used 8.8 vCPU-minutes.", "Of these, the runs added for the analysis of the band edges (methods run: r²SCAN) used 9.6 vCPU-minutes.", "A calculation may also rest on runs that weren't added for it."]}}